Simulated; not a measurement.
{"formula": "VTeS", "space_group": "R-3m", "property": "relaxed structure and formation energy", "method": {"name": "r²SCAN+rVV10", "program": "dft", "known_error": "On layered crystals in our tests, it missed measured formation enthalpies by 0.08 eV per atom and volumes by 1.9% on average. Its competing phases and elements may have used any of our builds. Put on one zero, their energies agreed within 0.13 meV per atom in nine of ten, but about one magnetic run in fifty ended in another state."}, "notes": ["A learned potential took the relaxation's first steps, and DFT finished it. No distortion of lower symmetry was looked for, except any that an order of spins or orbitals brings, so the crystal may be unstable against one.", "The values with spin–orbit coupling rest on a further run, with no atom moved and the spins started along c. All the others leave it out.", "The hull is built from a list of measured and predicted phases of these elements, in the same method. Most of those were relaxed by a learned potential and then loosely by DFT, which in a few left the potential's cell as it was.", "In our tests the cohesive energies of 22 transition metals missed by 0.4 eV per atom on average, and a compound carries its elements' errors in proportion.", "The states at the Fermi level are averaged over about 0.1 eV.", "The formation energy is relative to bcc V, trigonal Te and orthorhombic S₈.", "Without a U, r²SCAN+rVV10 can turn an insulating sulfide or selenide with moments into a metal, as r²SCAN did GaV₄S₈ in our tests, though most such metals had no gap in HSE06 either.", "r²SCAN+rVV10 can give a metal moments that are too large, or that the real one lacks, and can choose the wrong order."], "caution": "Some of these results are doubtful; see the notes after them.", "values": {"formation_energy_eV_per_atom": -0.757, "energy_above_hull_meV_per_atom": 151, "cohesive_energy_eV_per_atom": 4.26, "band_gap_eV": 0.0, "states_at_fermi_level_per_eV_per_atom": 0.33, "unenhanced_sommerfeld_coefficient_mJ_per_K2_per_mol_of_atoms": 0.77, "density_g_per_cm3": 5.22, "volume_Å3_per_atom": 22.31, "magnetic_order": "antiferromagnetic", "kind_of_order_is_decided_in_this_method": false, "net_moment_μB_per_formula_unit": 0.0, "formation_energy_with_spin_orbit_eV_per_atom": -0.756, "band_gap_with_spin_orbit_eV": 0.0, "states_at_fermi_level_with_spin_orbit_per_eV_per_atom": 0.33, "dimensions_of_bonding": 2, "is_polar": false, "nearest_neighbours_Å": {"V–S": 2.34, "V–Te": 2.77}, "neighbours": {"V": "3 S at 2.34 Å and 3 Te at 2.77 Å [VS₃Te₃ octahedron, angles 77 to 96°]", "Te": "3 V at 2.77 Å", "S": "3 V at 2.34 Å"}, "shortest_distances_of_other_pairs_Å": {"V–V": 3.47}, "lowest_mixture_of_other_formulas": [{"formula": "V3S4", "space_group": "C2/m", "share_of_atoms": 0.583, "formation_energy_eV_per_atom": -1.323, "structure_is_from": "the Materials Project"}, {"formula": "VTe2", "space_group": "Pa-3", "share_of_atoms": 0.25, "formation_energy_eV_per_atom": -0.547, "structure_is_by_analogy": true}, {"formula": "Te", "share_of_atoms": 0.167}], "energy_above_that_mixture_meV_per_atom": 151}, "structure": {"cell": {"a": 3.466, "c": 38.6}, "sites": [["V", "6c", 0, 0, 0.0692], ["Te", "6c", 0, 0, 0.2143], ["S", "6c", 0, 0, 0.3714]], "relaxed_in": "r²SCAN+rVV10", "before_relaxation": {"source": "a calculated one from the Alexandria database", "space_group": "R-3m", "cell": {"a": 3.436, "c": 40.565}, "sites": [["V", "6c", 0, 0, 0.0709], ["Te", "6c", 0, 0, 0.2159], ["S", "6c", 0, 0, 0.3734]]}}, "notes_on_the_results": {"notes": ["Through its 3 Te and 3 S, V shares edges with 6 V.", "The strongest bonds, judged by their lengths, form layers, and the shortest contact between those is S–S at 3.55 Å.", "Another structure of this formula, one from Alexandria in space group C2/m, lies 45 meV per atom below the crystal. That structure has a formation energy of −0.802 eV per atom and 21.8 Å³ per atom, and is listed with 6 atoms in its primitive cell. On its own mesh of k-points, that structure's gap is zero in r²SCAN+rVV10 (a full calculation may find another magnetic order, and a gap that differs by about 1 eV).", "The magnetic order is undecided, since the lowest states are too close to rank with confidence.", "In its magnetic order, a distortion strains the crystal by up to 1.1% and shifts atoms by up to 0.05 Å, which is averaged out in the structure that is given. Before that averaging, half of V has 3 S (2 at 2.32 and 1 at 2.38 Å) and half has 3 S (2 at 2.33 and 1 at 2.34 Å)."]}, "run_times": {"relaxation_and_ground_state": ["The learned potential PET-OMat, first guess at the structure, which DFT may not use (6 atoms): 8 s on 4 vCPUs (Intel Xeon).", "r²SCAN+rVV10 single point, 9 runs (6 atoms): from 8 s (256 k-points, light settings) to 18 s (392 k-points, spin-polarised, light settings) on 4 vCPUs (Intel Xeon), summing to 2.1 min.", "r²SCAN+rVV10 single point, 13 runs (spin-polarised, light settings): from 9 s (12 atoms, 169 k-points) to 2.3 min (24 atoms, 400 k-points) on 16 vCPUs (Intel Xeon), summing to 9.7 min.", "r²SCAN+rVV10 relaxation, 10 runs (spin-polarised): from 11 s (6 atoms, 289 k-points, 2 steps) to 3.4 min (24 atoms, 400 k-points, 5 steps) on 16 vCPUs (Intel Xeon), summing to 11 min.", "r²SCAN+rVV10 single point with band energies (24 atoms, 400 k-points, bands at 130 k-points, spin-polarised): 3.9 min on 16 vCPUs (Intel Xeon).", "r²SCAN+rVV10 single point with density of states (24 atoms, 45 k-points, 360-point k-mesh for the density of states, spin-polarised): 81 s on 16 vCPUs (Intel Xeon).", "r²SCAN+rVV10+SOC single point with density of states (24 atoms, 45 k-points, 360-point k-mesh for the density of states): 3.7 min on 16 vCPUs (Intel Xeon).", "Together these used 8.2 vCPU-hours."]}}